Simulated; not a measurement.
{"material": "amorphous Al₀.₆Mg₀.₄O₁.₃ on monolayer WS₂", "family": "amorphous insulators on monolayer channels", "design": {"channel": "WS2", "host": "Al", "guest": "Mg", "share": 0.4, "nitrogen": 0}, "what": "one periodic stack of amorphous Al₀.₆Mg₀.₄O₁.₃ and monolayer WS₂, with two interfaces", "formula": "Al36Mg24W12H8O82S24", "method": "A stack is periodic, with one perfect trigonal prismatic sheet of 12 formula units between the two faces of a film of the insulator. The film was melted and quenched alone by the learned potential PET-MAD, with every mass set to 25 u, and four hydrogens on each face, which extra anions balance (two H₂O in an oxide). Restraints kept it within 21 Å, the anions apart, and each hydrogen on an anion near its face. That potential, with D3's dispersion, laid the sheet on the film and set the stack's height. Then r²SCAN+rVV10 relaxed its atoms for up to about eight steps at Γ, and r²SCAN at one other k-point lined up the sheet and the film's middle by the potentials at their atoms. The insulator's edges are medians over 6 cells of the glass alone, which PET-MAD quenched and r²SCAN relaxed. They are from PBE0 with 1/ε∞ of exact exchange, in one snapshot of PET-MAD's zero-point and 300 K vibrations. The sheet is cut from the 2H crystal, as r²SCAN+rVV10 relaxes that. Its edges are the free sheet's in HSE06, each moved as spin–orbit coupling moves r²SCAN's. The code is our DFT code, but for the crystal, the spin–orbit shifts and the glass's ε∞, which are VASP's.", "check_against_measurements": {"summary": "This method failed its check, against 20 barriers for holes by photoemission on MoS₂ and WS₂ of one or more layers. A change of insulator was 1.31 eV off (root mean square), where 0.5 was allowed and predicting no change gives 1.28. The values were 1.0 eV off, and the worst, one each of TiO₂ and ZnO, 2.5 eV. Three changes of channel on silica were 0.95 eV off, against 0.57. Six conduction edges by internal photoemission were from 0.4 eV too low to 1.4 eV too high. These figures are from before hydrogen was tethered to the anions in the melt. The channel's gap, which the barrier for electrons subtracts, is unchecked, as are the density, the permittivity and the bonds.", "properties": {}}, "caveats": ["The barriers rest on the dipoles of the film's faces, which the potential and the assumed amount of hydrogen set, and the standard errors leave that out. The potential feels no long-range field, and nothing keeps a film unpolarised. So a stack's barriers are for the film's middle, between faces whose own can differ by 2 eV. An insulator that is grown on a sheet may meet it quite differently, and its screening of the sheet's gap isn't included.", "A stack has a gap if r²SCAN gives it over 0.3 eV at its one k-point. The others are averaged in, and the mean is unsound if they are the majority.", "By our own rule, a cell is partly crystallised if its cations' strongest Bragg peak is over half a perfect crystal's. Glassy ones have 0.15 to 0.4 of it, and some lie between.", "The hybrid's gaps of these glasses can miss those of real films by about 2 eV either way. Silica's is 9.9 eV against a measured 8.9 (Afanas'ev and Stesmans, 2000).", "The quick quench leaves defects in some films, such as molecules of water, or silicon with under four anions."], "against_photoemission": "This very pair wasn't compared. In the check's Al₂O₃ on monolayer WS₂, the barrier for holes is 0.32 eV above one group's measured value. This design may miss by another amount.", "this_stack": {"electron_barrier_ev": 2.005, "hole_barrier_ev": 2.758, "r2scan_gap_at_one_k_point_ev": 2.397}, "mean_of_all_stacks": {"electron_barrier_ev": 2.429, "hole_barrier_ev": 2.337, "percent_with_a_gap": 100.0}, "partly_crystallised": false, "strongest_bragg_peak_of_the_cations": 0.235, "closest_pair_across_without_hydrogen": {"atoms": "S–O", "angstrom": 2.88}, "hydrogens_on_no_anion": 0, "oxygens_with_two_or_more_hydrogens": 0, "quench_ps": 14.7, "structure_from_learned_potential": {"lattice_angstrom": [[10.97, 0.0, 0.0], [-5.485, 9.5, 0.0], [0.0, 0.0, 25.31]], "sites_fractional": [["W", 0.1755, 0.6744, 0.0535], ["S", 0.8406, 0.3399, 0.9926], ["S", 0.8418, 0.3414, 0.1161], ["W", 0.3399, 0.0059, 0.0547], ["S", 0.0085, 0.6743, 0.9921], ["S", 0.0103, 0.6757, 0.1144], ["W", 0.1748, 0.1735, 0.0539], ["S", 0.841, 0.84, 0.9922], ["S", 0.8423, 0.8402, 0.1162], ["W", 0.3424, 0.5071, 0.0542], ["S", 0.0076, 0.1729, 0.9923], ["S", 0.0087, 0.1739, 0.116], ["W", 0.5084, 0.8396, 0.0546], ["S", 0.1751, 0.5065, 0.9924], ["S", 0.174, 0.5071, 0.1148], ["W", 0.5085, 0.3412, 0.0544], ["S", 0.1756, 0.0074, 0.9921], ["S", 0.1742, 0.0074, 0.1161], ["W", 0.6752, 0.6739, 0.0545], ["S", 0.3426, 0.3409, 0.9924], ["S", 0.3417, 0.3407, 0.1159], ["W", 0.842, 0.0066, 0.0544], ["S", 0.5085, 0.6737, 0.9926], ["S", 0.5081, 0.673, 0.1162], ["W", 0.6756, 0.1735, 0.0547], ["S", 0.3429, 0.8409, 0.9926], ["S", 0.3408, 0.8394, 0.116], ["W", 0.8418, 0.5074, 0.0542], ["S", 0.5073, 0.1721, 0.9939], ["S", 0.5079, 0.174, 0.1155], ["W", 0.0086, 0.8415, 0.0537], ["S", 0.6752, 0.5078, 0.9929], ["S", 0.6754, 0.5073, 0.1161], ["W", 0.0071, 0.339, 0.0541], ["S", 0.6747, 0.0065, 0.9929], ["S", 0.675, 0.0068, 0.1164], ["O", 0.3224, 0.5785, 0.4755], ["Mg", 0.4171, 0.0276, 0.4569], ["O", 0.8936, 0.6021, 0.5768], ["Mg", 0.3695, 0.936, 0.8062], ["O", 0.2964, 0.3501, 0.3974], ["O", 0.1773, 0.59, 0.7077], ["O", 0.2151, 0.7456, 0.812], ["Al", 0.3616, 0.7868, 0.2669], ["Mg", 0.3072, 0.9097, 0.5575], ["O", 0.6947, 0.9879, 0.315], ["Al", 0.606, 0.8238, 0.3476], ["O", 0.2286, 0.4202, 0.2975], ["O", 0.7023, 0.4631, 0.3121], ["Al", 0.1308, 0.5878, 0.7767], ["O", 0.9587, 0.9382, 0.5934], ["O", 0.3664, 0.0041, 0.7308], ["Mg", 0.1419, 0.0589, 0.8267], ["Al", 0.9905, 0.2523, 0.8006], ["Al", 0.0803, 0.4151, 0.3238], ["O", 0.6595, 0.5382, 0.7889], ["Al", 0.1591, 0.9569, 0.4184], ["O", 0.2937, 0.9199, 0.3928], ["O", 0.5489, 0.6056, 0.6873], ["O", 0.8345, 0.4089, 0.416], ["O", 0.4064, 0.3625, 0.8602], ["O", 0.1463, 0.5227, 0.3883], ["O", 0.193, 0.7056, 0.5761], ["Mg", 0.5161, 0.3524, 0.2766], ["O", 0.0738, 0.763, 0.6707], ["Mg", 0.177, 0.9566, 0.699], ["Al", 0.6515, 0.5321, 0.7191], ["Mg", 0.7756, 0.4374, 0.8179], ["O", 0.4777, 0.7881, 0.3982], ["O", 0.3296, 0.0758, 0.8409], ["O", 0.398, 0.8632, 0.4975], ["Al", 0.23, 0.4391, 0.4314], ["Al", 0.9226, 0.8403, 0.3566], ["O", 0.6152, 0.254, 0.2345], ["O", 0.5965, 0.3618, 0.6951], ["Mg", 0.3612, 0.5947, 0.7225], ["O", 0.1481, 0.2169, 0.5568], ["O", 0.4857, 0.8158, 0.6999], ["O", 0.8855, 0.4248, 0.6764], ["O", 0.4658, 0.7192, 0.2994], ["O", 0.4096, 0.5591, 0.7946], ["Mg", 0.0686, 0.0161, 0.5263], ["O", 0.7297, 0.2358, 0.3269], ["Al", 0.5896, 0.6432, 0.8133], ["Mg", 0.0327, 0.7233, 0.8374], ["Al", 0.3808, 0.5463, 0.2648], ["Mg", 0.1704, 0.2177, 0.3348], ["O", 0.6474, 0.7737, 0.863], ["O", 0.9006, 0.5747, 0.2165], ["O", 0.32, 0.6457, 0.2214], ["O", 0.2747, 0.4187, 0.6692], ["Al", 0.9091, 0.1462, 0.464], ["O", 0.667, 0.7893, 0.7666], ["Al", 0.8073, 0.1391, 0.3533], ["O", 0.3875, 0.93, 0.6296], ["Mg", 0.2788, 0.7393, 0.3757], ["Al", 0.2731, 0.2036, 0.5975], ["O", 0.6097, 0.783, 0.498], ["Al", 0.4579, 0.7617, 0.4667], ["Al", 0.6363, 0.7987, 0.7006], ["O", 0.6308, 0.4101, 0.5247], ["O", 0.2135, 0.7564, 0.3041], ["O", 0.6223, 0.3248, 0.892], ["Al", 0.3897, 0.2558, 0.3947], ["Al", 0.7037, 0.2979, 0.6677], ["Al", 0.4755, 0.2405, 0.8505], ["O", 0.1363, 0.4364, 0.7965], ["O", 0.8134, 0.9341, 0.6864], ["O", 0.0688, 0.992, 0.7516], ["O", 0.693, 0.6709, 0.5881], ["O", 0.9632, 0.5812, 0.7715], ["O", 0.4398, 0.3589, 0.6], ["O", 0.4356, 0.6329, 0.5907], ["O", 0.0522, 0.3329, 0.4571], ["O", 0.0168, 0.8808, 0.8615], ["O", 0.95, 0.0117, 0.4673], ["Al", 0.9472, 0.6015, 0.7027], ["O", 0.0881, 0.0037, 0.3562], ["Al", 0.4817, 0.9763, 0.6879], ["Mg", 0.8006, 0.406, 0.259], ["O", 0.2981, 0.1229, 0.4408], ["Al", 0.0268, 0.5722, 0.5583], ["O", 0.4274, 0.9656, 0.2652], ["Al", 0.0019, 0.4595, 0.4366], ["O", 0.034, 0.2184, 0.728], ["O", 0.9803, 0.4713, 0.2936], ["O", 0.9916, 0.2339, 0.3416], ["Mg", 0.7762, 0.8283, 0.4555], ["O", 0.8971, 0.5579, 0.8735], ["Al", 0.6076, 0.7616, 0.5671], ["Al", 0.6732, 0.1581, 0.7791], ["O", 0.1254, 0.8865, 0.4916], ["O", 0.9431, 0.1921, 0.6286], ["O", 0.862, 0.1739, 0.5275], ["O", 0.5655, 0.3044, 0.4046], ["O", 0.4773, 0.479, 0.2422], ["O", 0.7758, 0.1059, 0.4198], ["O", 0.1202, 0.2266, 0.836], ["Al", 0.2792, 0.3817, 0.8128], ["O", 0.6474, 0.1353, 0.7071], ["O", 0.8561, 0.0498, 0.7975], ["O", 0.6394, 0.228, 0.6055], ["Mg", 0.901, 0.7527, 0.6259], ["O", 0.7536, 0.8141, 0.3757], ["Mg", 0.2724, 0.5891, 0.5495], ["Al", 0.5232, 0.2487, 0.5604], ["Mg", 0.6181, 0.0938, 0.2742], ["Al", 0.4411, 0.5024, 0.6304], ["O", 0.3356, 0.1089, 0.5618], ["O", 0.8122, 0.6399, 0.6905], ["Mg", 0.67, 0.0947, 0.5583], ["O", 0.0218, 0.5836, 0.4859], ["O", 0.3591, 0.2028, 0.3254], ["Al", 0.8593, 0.0072, 0.621], ["Al", 0.7141, 0.3651, 0.3628], ["O", 0.5804, 0.9898, 0.8091], ["Al", 0.9839, 0.7233, 0.471], ["Al", 0.933, 0.0239, 0.7401], ["O", 0.6842, 0.9323, 0.5951], ["Mg", 0.0371, 0.3739, 0.6746], ["Al", 0.2073, 0.2561, 0.7061], ["Al", 0.7416, 0.581, 0.5435], ["Mg", 0.6744, 0.3228, 0.4676], ["O", 0.9972, 0.7781, 0.4054], ["Al", 0.6868, 0.9102, 0.8185], ["O", 0.815, 0.6856, 0.487], ["Al", 0.0152, 0.2617, 0.5665], ["Mg", 0.0229, 0.6606, 0.2776], ["O", 0.3196, 0.2909, 0.7596], ["O", 0.9012, 0.7383, 0.3007], ["Mg", 0.4426, 0.2145, 0.7374], ["O", 0.5657, 0.1519, 0.5078], ["O", 0.8422, 0.2819, 0.8001], ["O", 0.0738, 0.4415, 0.5718], ["O", 0.581, 0.2499, 0.7943], ["Mg", 0.2363, 0.7408, 0.6515], ["Mg", 0.3035, 0.9919, 0.3188], ["O", 0.2255, 0.1408, 0.6631], ["H", 0.5814, 0.2317, 0.1985], ["H", 0.2556, 0.6055, 0.1919], ["H", 0.8521, 0.618, 0.2008], ["H", 0.8119, 0.6463, 0.3022], ["H", 0.9232, 0.8559, 0.8725], ["H", 0.8566, 0.5519, 0.9075], ["H", 0.3987, 0.3763, 0.8976], ["H", 0.6609, 0.2761, 0.9108]]}, "structure_after_r2scan": {"lattice_angstrom": [[10.97, 0.0, 0.0], [-5.485, 9.5, 0.0], [0.0, 0.0, 25.31]], "sites_fractional": [["W", 0.1593, 0.686, 0.0498], ["S", 0.8258, 0.3516, 0.9885], ["S", 0.8256, 0.353, 0.1121], ["W", 0.3238, 0.0175, 0.0511], ["S", 0.9934, 0.6876, 0.988], ["S", 0.9933, 0.688, 0.1107], ["W", 0.1589, 0.1858, 0.0503], ["S", 0.8251, 0.8526, 0.9876], ["S", 0.8258, 0.8525, 0.112], ["W", 0.3263, 0.5198, 0.0505], ["S", 0.9923, 0.1855, 0.9881], ["S", 0.992, 0.1853, 0.1123], ["W", 0.4922, 0.8519, 0.0502], ["S", 0.159, 0.5186, 0.9881], ["S", 0.158, 0.5188, 0.1118], ["W", 0.4927, 0.353, 0.0508], ["S", 0.16, 0.0201, 0.988], ["S", 0.1574, 0.0188, 0.1126], ["W", 0.6591, 0.6859, 0.05], ["S", 0.3262, 0.353, 0.9887], ["S", 0.3255, 0.3527, 0.1126], ["W", 0.8254, 0.0189, 0.0501], ["S", 0.4922, 0.6856, 0.988], ["S", 0.4935, 0.686, 0.1123], ["W", 0.6586, 0.1853, 0.0505], ["S", 0.3259, 0.853, 0.9881], ["S", 0.3251, 0.8508, 0.1126], ["W", 0.8258, 0.5196, 0.0498], ["S", 0.489, 0.1832, 0.9898], ["S", 0.4916, 0.1853, 0.1125], ["W", 0.9924, 0.8538, 0.0496], ["S", 0.6582, 0.5193, 0.9881], ["S", 0.6603, 0.52, 0.1125], ["W", 0.9919, 0.3517, 0.0502], ["S", 0.6585, 0.019, 0.9881], ["S", 0.6588, 0.0186, 0.1124], ["O", 0.3266, 0.576, 0.4761], ["Mg", 0.419, 0.0241, 0.4582], ["O", 0.8967, 0.5983, 0.5776], ["Mg", 0.3735, 0.9328, 0.8084], ["O", 0.2996, 0.348, 0.3976], ["O", 0.1822, 0.5885, 0.709], ["O", 0.2172, 0.7426, 0.8134], ["Al", 0.3648, 0.7826, 0.2691], ["Mg", 0.3133, 0.9071, 0.5592], ["O", 0.6965, 0.985, 0.3158], ["Al", 0.6099, 0.8205, 0.3481], ["O", 0.2312, 0.4173, 0.2972], ["O", 0.7057, 0.4602, 0.3117], ["Al", 0.1342, 0.5849, 0.7779], ["O", 0.963, 0.9358, 0.5947], ["O", 0.3708, 0.0007, 0.7326], ["Mg", 0.1458, 0.0559, 0.8291], ["Al", 0.995, 0.2491, 0.8019], ["Al", 0.0838, 0.4119, 0.3247], ["O", 0.664, 0.5353, 0.7899], ["Al", 0.1622, 0.9546, 0.4192], ["O", 0.2973, 0.9176, 0.3936], ["O", 0.5521, 0.6023, 0.6887], ["O", 0.8382, 0.4066, 0.4168], ["O", 0.4122, 0.3604, 0.861], ["O", 0.1497, 0.5186, 0.3892], ["O", 0.1963, 0.7031, 0.5772], ["Mg", 0.5189, 0.3503, 0.2769], ["O", 0.078, 0.7604, 0.6717], ["Mg", 0.1805, 0.9527, 0.7012], ["Al", 0.6552, 0.5289, 0.72], ["Mg", 0.7815, 0.4363, 0.8172], ["O", 0.481, 0.7843, 0.3985], ["O", 0.3348, 0.0736, 0.8433], ["O", 0.4013, 0.8593, 0.4981], ["Al", 0.2335, 0.4359, 0.4325], ["Al", 0.9271, 0.8376, 0.3568], ["O", 0.6192, 0.2495, 0.2344], ["O", 0.6015, 0.3587, 0.6965], ["Mg", 0.3651, 0.5925, 0.7243], ["O", 0.1526, 0.2145, 0.5579], ["O", 0.4908, 0.8134, 0.7019], ["O", 0.89, 0.4221, 0.6773], ["O", 0.472, 0.7156, 0.2991], ["O", 0.4144, 0.5572, 0.7964], ["Mg", 0.0729, 0.0132, 0.5272], ["O", 0.7308, 0.2321, 0.3285], ["Al", 0.5943, 0.6399, 0.815], ["Mg", 0.035, 0.722, 0.8372], ["Al", 0.3838, 0.5429, 0.2646], ["Mg", 0.1736, 0.215, 0.3352], ["O", 0.6527, 0.7702, 0.865], ["O", 0.9109, 0.5702, 0.2158], ["O", 0.3218, 0.6438, 0.2219], ["O", 0.2768, 0.4156, 0.6703], ["Al", 0.9135, 0.1428, 0.4647], ["O", 0.6718, 0.7863, 0.7684], ["Al", 0.8099, 0.1358, 0.3545], ["O", 0.3924, 0.9274, 0.6313], ["Mg", 0.2805, 0.736, 0.3781], ["Al", 0.277, 0.2008, 0.5989], ["O", 0.6138, 0.7803, 0.499], ["Al", 0.4628, 0.7592, 0.4672], ["Al", 0.6407, 0.7955, 0.7024], ["O", 0.6328, 0.4074, 0.5258], ["O", 0.2163, 0.7487, 0.3062], ["O", 0.6274, 0.3223, 0.8932], ["Al", 0.3929, 0.2542, 0.3954], ["Al", 0.7083, 0.2949, 0.6687], ["Al", 0.4807, 0.2391, 0.851], ["O", 0.1406, 0.4335, 0.797], ["O", 0.8175, 0.9311, 0.6879], ["O", 0.0715, 0.9849, 0.7544], ["O", 0.6978, 0.6695, 0.589], ["O", 0.9666, 0.5784, 0.7719], ["O", 0.4433, 0.3564, 0.6018], ["O", 0.4396, 0.6311, 0.5921], ["O", 0.0557, 0.3294, 0.4578], ["O", 0.021, 0.8783, 0.8649], ["O", 0.9549, 0.0085, 0.4678], ["Al", 0.9509, 0.599, 0.7032], ["O", 0.0932, 0.001, 0.3564], ["Al", 0.4862, 0.973, 0.6895], ["Mg", 0.804, 0.4026, 0.2594], ["O", 0.3018, 0.1208, 0.4412], ["Al", 0.0306, 0.5694, 0.5591], ["O", 0.4275, 0.961, 0.2664], ["Al", 0.005, 0.4558, 0.4375], ["O", 0.0381, 0.213, 0.7297], ["O", 0.981, 0.466, 0.2955], ["O", 0.9941, 0.2307, 0.3423], ["Mg", 0.7802, 0.8255, 0.4561], ["O", 0.903, 0.554, 0.8737], ["Al", 0.6117, 0.7595, 0.5682], ["Al", 0.6779, 0.1547, 0.7803], ["O", 0.1288, 0.8839, 0.4915], ["O", 0.9478, 0.1896, 0.6297], ["O", 0.8668, 0.1704, 0.5283], ["O", 0.5697, 0.307, 0.4051], ["O", 0.4773, 0.4733, 0.2404], ["O", 0.779, 0.1006, 0.4208], ["O", 0.1254, 0.2251, 0.8379], ["Al", 0.2838, 0.3794, 0.8139], ["O", 0.6521, 0.1325, 0.7084], ["O", 0.8615, 0.0461, 0.7997], ["O", 0.6439, 0.2258, 0.6064], ["Mg", 0.9034, 0.7495, 0.6267], ["O", 0.7572, 0.8097, 0.3759], ["Mg", 0.2771, 0.5884, 0.5502], ["Al", 0.527, 0.2463, 0.5616], ["Mg", 0.6178, 0.0902, 0.2764], ["Al", 0.4438, 0.4998, 0.6317], ["O", 0.3397, 0.106, 0.5632], ["O", 0.8159, 0.6373, 0.6916], ["Mg", 0.6751, 0.093, 0.5589], ["O", 0.0265, 0.5812, 0.4866], ["O", 0.3633, 0.2009, 0.326], ["Al", 0.8635, 0.0045, 0.6225], ["Al", 0.7179, 0.3647, 0.3634], ["O", 0.5855, 0.9873, 0.811], ["Al", 0.9874, 0.72, 0.4714], ["Al", 0.9369, 0.0188, 0.7421], ["O", 0.689, 0.9306, 0.5959], ["Mg", 0.0417, 0.3703, 0.6756], ["Al", 0.2114, 0.2536, 0.7071], ["Al", 0.7449, 0.5784, 0.5444], ["Mg", 0.6763, 0.3212, 0.4683], ["O", 0.0007, 0.7744, 0.4055], ["Al", 0.6919, 0.9073, 0.8204], ["O", 0.8185, 0.6819, 0.4876], ["Al", 0.0195, 0.2589, 0.5675], ["Mg", 0.0263, 0.6556, 0.2794], ["O", 0.3236, 0.2885, 0.7607], ["O", 0.9074, 0.7384, 0.2999], ["Mg", 0.4459, 0.2109, 0.738], ["O", 0.5688, 0.1493, 0.5086], ["O", 0.8465, 0.2786, 0.8017], ["O", 0.0779, 0.4389, 0.5724], ["O", 0.5852, 0.2462, 0.7952], ["Mg", 0.2405, 0.7383, 0.6526], ["Mg", 0.3041, 0.9893, 0.32], ["O", 0.2299, 0.1375, 0.6647], ["H", 0.5836, 0.2269, 0.1988], ["H", 0.2454, 0.6005, 0.1968], ["H", 0.8639, 0.6159, 0.2007], ["H", 0.8164, 0.6485, 0.3005], ["H", 0.9264, 0.8542, 0.8744], ["H", 0.8598, 0.5488, 0.907], ["H", 0.404, 0.3749, 0.8982], ["H", 0.6743, 0.2732, 0.9052]]}, "definitions": "The barrier for holes is the channel's valence edge less the insulator's, and that for electrons is the insulator's conduction edge less the channel's. By our own rule, the glass's valence edge passes over one filled level for every 20 anions, which in oxides usually puts it 0.2 to 0.7 eV under the highest, and with nitrogen can put it further. Its conduction edge passes over up to as many empty levels that are spread over fewer than ten atoms.", "run_times": ["r²SCAN and HSE06 on the channel in our DFT code, 2 runs (3 to 12 atoms): 22 to 28 s each on 16 vCPUs (AMD EPYC, Intel Xeon).", "melt, quench and vibrations of the glass with PET-MAD, 6 runs (131 atoms): 1,795 to 3,274 s each on 4 vCPUs (AMD EPYC, Intel Xeon).", "r²SCAN relaxation of the glass in our DFT code, 6 runs (131 atoms): 74 to 202 s each on 16 vCPUs (AMD EPYC, Intel Xeon).", "levels of the glass in our DFT code, once with HSE06 and twice with dielectric-dependent PBE0, 6 runs (131 atoms): 227 to 406 s each on 16 vCPUs (AMD EPYC).", "melt and quench of the film with PET-MAD, 16 runs (150 atoms): 1,201 to 4,047 s each on 4 vCPUs (AMD EPYC, Intel Xeon).", "relaxation of the sheet on the film with PET-MAD and D3, 16 runs (186 atoms): 597 to 1,230 s each on 4 vCPUs (AMD EPYC).", "r²SCAN+rVV10 relaxation of the stack in our DFT code, 16 runs (186 atoms): 49 to 216 s each on 16 vCPUs (AMD EPYC, Intel Xeon)."]}